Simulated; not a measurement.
{"formula": "Ba6Sb2AsI3", "space_group": "C2/m", "property": "Bader charges", "method": {"name": "r²SCAN+rVV10, with Bader's analysis of the density", "program": "our DFT code", "known_error": "In our tests on over 100 crystals, our DFT code's and VASP's mean charges of an element differed by 0.01 e in the median, and by about 0.3 e at most, in perchlorates, where our DFT code's match a calculation with all the electrons."}, "notes": ["A Bader charge is not an oxidation state: in a salt it's usually smaller, and in an alloy it also counts how the atoms share the space.", "Our own script averages the atoms' charges, and gives any maximum of the density on a bond between two like atoms of a non-metal or metalloid to those atoms.", "The values leave out spin–orbit coupling.", "The remaining notes are on the crystal's structure and ground state.", "The gap in r²SCAN+rVV10 is typically 20 to 30% too narrow, by our tests."], "values": {"mean_charges_e": {"Ba": 1.35, "Sb": -1.85, "As": -1.89, "I": -0.84}, "mean_basin_volumes_Å3": {"Ba": 31.2, "Sb": 59.0, "As": 49.5, "I": 57.4}}, "structure": {"cell": {"a": 8.61, "b": 14.912, "c": 8.695, "beta": 109.29}, "sites": [["Ba", "4i", 0.2499, 0, 0.7861], ["Ba", "8j", 0.2321, 0.1607, 0.214], ["Sb", "4g", 0, 0.3334, 0], ["As", "2a", 0, 0, 0], ["I", "2d", 0, 0.5, 0.5], ["I", "4h", 0, 0.1688, 0.5]], "relaxed_in": "r²SCAN+rVV10", "starting_structure": "a calculated one from the Alexandria database"}, "ground_state": {"method": "r²SCAN+rVV10", "program": "our DFT code", "energy_above_hull_meV_per_atom": 3, "magnetic_order": "none"}, "run_times": {"this_property": ["Our DFT code, r²SCAN+rVV10 single point with Bader charges (12 atoms, 84 k-points): 31 s on 16 vCPUs (Intel Xeon)."]}}